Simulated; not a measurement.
{"title": "Selective deposition: MoCl₅ [molybdenum pentachloride] on a layer of the inhibitor SiMe₃(NMe₂) [(dimethylamino)trimethylsilane] on bare Ta(110)", "layer": {"each_molecule_binds_by": "SiMe₃(NMe₂) → SiC₅H₁₄N* + ½ H₂", "molecules_in_the_full_cell": 2, "molecules_per_nm2": 1.6, "note": "The layer is taken as given here, whether or not it would form and last at a process's temperature."}, "notation": "A star marks what is bound to the surface, and an inhibitor's group is written as its formula in square brackets.", "series": [{"series": "Selective deposition: MoCl₅ [molybdenum pentachloride] on a layer of SiMe₃(NMe₂) [(dimethylamino)trimethylsilane] on each surface", "what_changes": "the surface"}, {"series": "Selective deposition: each precursor on a layer of SiMe₃(NMe₂) [(dimethylamino)trimethylsilane] on bare Ta(110)", "what_changes": "the precursor"}, {"series": "Selective deposition: MoCl₅ [molybdenum pentachloride] on a layer of each inhibitor on bare Ta(110)", "what_changes": "the inhibitor"}], "method": {"slab": "The slab was cut from the bulk crystal, with 4 atomic layers. The lowest 2 are held at the bulk's places. Learned potentials proposed the layer's packing. For this record DFT relaxed all but the 32 held atoms of the slab's 106 (Ta₆₄Si₂C₁₀H₂₈N₂), in a periodic cell of 11.41 by 11.41 Å at 109° (1.23 nm²) that is 25 Å high. Those atoms and that height are the full layer's.", "dft": "Plane-wave PAW DFT, with a cutoff of 510 eV (around which the plane waves fade out), a 3×3 mesh of k-points shifted from Γ by 0.5 and 0.5 of a step, Gaussian smearing of 0.2 eV and a dipole correction. Each gas is one molecule in a box, at the same cutoff. Structures were converged on r²SCAN+rVV10's own forces, to 0.05 eV/Å, or at worst 0.1, unless a doubt says otherwise, by our optimiser, in which a learned potential only chooses the next point. Each energy is then a single point with a search for lower electronic states, magnetic ones included. The values in optB88-vdW and rev-vdW-DF2 are such single points on r²SCAN+rVV10's structures, and not those methods' own minima or saddles.", "search": "The structures were proposed by the potential PET-MAD (PET-MAD-S 1.6, learned from r²SCAN without spin), with D3(BJ) added. For binding, the whole precursor was dropped on the layer from up to 32 starts, and the lowest were briefly annealed with the layer. A reaction's own start counts as bound too, unless the potential's way in to it has a hump that would hinder it. A lower start behind such a hump is noted, or listed as a reaction if it binds by over 1.8 eV. Each search's energies count from the lowest, in DFT, of a few forms of the layer alone, among them any lower one that it had itself made. These reactions were searched, unless a note says otherwise: the sort that is fastest on the clean face and up to two others, at the roomiest places that the layer leaves, and the likeliest of a few sorts of attack on the inhibitor. For each, the precursor was lowered into the layer from up to 32 starts, held with its bonds half made, and annealed. The lowest structures were climbed to saddles, or scanned along those bonds. Where the top was low, the precursor was also drawn back out by stages, to look for a higher point on its way in. DFT then converged the best path's top and its products, but didn't follow the path between them. A saddle has a negative curvature in DFT along the reacting bonds, and may have soft unstable motions besides. Where none was reached, the top is a structure that springs held, without the springs' energy, which can lie above or below the true saddle. Where the way in has a top too, the values are for the one whose free energy at 500 K is estimated to be higher, and each rate takes whichever is higher by its own method and temperature. A second learned potential also annealed some of the best structures, and its structure is used where DFT found that clearly lower. A lower pose or path, or another reaction altogether, may exist.", "states": "All of these are r²SCAN+rVV10's, unless a key names another method. An atom's number is its place in the cell, and a bonded neighbour is any atom within about 1.3 times the sum of the covalent radii, which at a saddle can be a mere contact. Energies count from the surface before the step, with any arriving gas far away. The dipole is the whole cell's, and is positive where its positive end is on top. The room above a site is the mean distance to the inhibitors' nearest heavy atom from points 1.5, 3 and 4.5 Å above it, each counted up to 6 Å. Positions are those of the precursor and the atoms that hold it, with the vacuum along +z.", "rates": "Rates are by transition-state theory, from each named method's energies on r²SCAN+rVV10's structures, with a value for each temperature. The spread is the range of the methods' logarithms. rev-vdW-DF2 and optB88-vdW are close kin, so their agreement shows little. Gases are ideal, with their translation, rigid rotation, symmetry number and spin. Vibrations from the clean face are r²SCAN+rVV10's harmonic ones for the same sort of state without the inhibitor, so they leave out any entropy that crowding takes. Estimated vibrations come from a rule of ours, which turns a gas's rigid motions into soft vibrations and is fitted to calculated ones, so their prefactors are only typical ones. On 919 calculated states, most of them outside that fit, it misses the free energy's thermal part by 12% on average (about 13-fold in a rate at 280 °C), and by far more with bulky ligands, so it's shifted to match a like calculated state where there is one. Every site is taken to cover 0.2 nm², to match the calculated one, to ignore its neighbours and to trap each molecule that strikes it while it's empty. Desorption follows from that by detailed balance. “At once” marks a constant over kT/h, about 10¹³ s⁻¹, where this theory fails and no spread is given. A reaction's rate is how fast an unreacted site is converted for good, if that were its only reaction. A product can fall back until its by-product leaves, or until a further step uses it up, which is assumed to take a second. Only the time that a site spends unreacted is counted, so a rate can exceed that step's. A reaction with no barrier, whose product lies below the bound molecule, is taken straight from the gas, with no wait as that molecule, so its rate is an upper limit. The rate includes the wait for a molecule, so it can't exceed the collisions, and methods that all reach that limit may still differ on the barrier. Tunnelling, other conformers and a weakly bound molecule's free gliding are left out, so the spread isn't the whole error. These are single steps on an ideal face, and not rates of growth."}, "known_errors": ["This method's transition states missed our check against measurements: r²SCAN+rVV10 put 18 of 19, mostly of small molecules on silicon and metals, lower against the gas than experiments do, and was off by 0.38 eV on average (76% of their mean size, or 3.7 decades in a rate at 250 °C), and rev-vdW-DF2 by 0.30 eV (59%). A second check judged r²SCAN+rVV10's mean errors by pass marks that we fixed beforehand. Its measurements are mostly of small molecules, and its desorptions mostly of weakly bound ones, near 200 K. The 55 free-energy barriers to desorption from metals were 22% off, mostly too high, which passes, but is no better than guessing one value for all (rev-vdW-DF2 was 30% off, mostly too low, and misses). Without Au and Ag r²SCAN+rVV10's error is 32%, which would miss. The 31 on bare oxides and graphite were 18% off, which passes (rev-vdW-DF2 was 29% off, and misses). The 20 prefactors of desorption were 1.5 decades off, mostly too high, which only just passes, but is no better than guessing one value for all. The 16 free-energy barriers to a first reaction on metals were 26% off, mostly too low, which misses (rev-vdW-DF2 was 26% off, mostly too low, and misses). The 14 free-energy barriers to a layer's decomposition on metals were 51% off, mostly too high, which misses, and is no better than guessing one value for all (rev-vdW-DF2 was 50% off, and misses). The worst was four times too high, in a perfect layer that left its fragments no free site, and 3 more layers gave no value. The 10 chances that a precursor reacts at a collision were 4.2 decades off, too high in 8, which misses, and is no better than guessing one value for all (rev-vdW-DF2 was 4.0 decades off, too high in 8, and misses). About half of those references are our estimates from the dose that saturates a face, whereas the calculation is for its best site. The 12 chances that H₂ or CH₄ reacts at a collision with a metal were 1.6 decades off, too high in 12, which passes (rev-vdW-DF2 was 1.0 decades off, too high in 10, and passes). The 43 full layers' densities were 27% off, which misses. On metals the outcome was right for 42 of 43 molecules that react on heating, and 18 of 27 that leave whole, which misses. Another 5 of its slowest cases hadn't ended. No rate was checked for a precursor of Mo, Ru or Hf, on a native oxide, or for any precursor on a layer.", "The layer is one packing in a small periodic cell, on an ideal slab, and a missing molecule repeats in every cell. A real layer has a range of gaps, and boundaries and dirt, and can spread aside to make room. A co-reactant can also change it, as by hydrolysing a silane's remaining ligands. So these numbers don't say whether a real film grows. No barrier in a layer has been checked against a measurement.", "Forty cases on layers were searched again, from another seed and with twice the effort. In r²SCAN+rVV10, 76 bound states moved by 0.06 eV on average (5% of the binding), and three were lower by 0.2 to 0.9 eV. 126 reactions' tops moved by 0.15 eV (13% of their mean distance from the gas's level): 12 were lower by 0.2 to 1.3 eV, and 14 higher by 0.2 to 1.0. So the fastest rate at 250 °C moved over a hundredfold on 17 of 75 faces. Both searches share their potentials and their rules for sites, and can miss the same path.", "Outside the rates, energies are electronic ones, extrapolated to no smearing, with no zero-point, thermal or entropy terms and no spin–orbit coupling. They hold for this slab and coverage, and the slab's size wasn't varied for this case.", "These are calculated steps on ideal slabs, and no forecast of whether or where a film grows, even where the methods agree. A rule that we built on such steps called 22 of 50 published cases of selective deposition rightly (44%), where always saying “no selectivity” gets 25."], "on_the_layer_with_one_molecule_missing": {"the_layer_alone": {"room_above_the_roomiest_site_Å": 5.5, "work_function_eV": 3.66, "dipole_e_Å": 0.93}, "binding": {"value": {"quantity": "adsorption energy of the whole precursor, which is negative where it binds", "eV": {"r²SCAN+rVV10": -8.86, "optB88-vdW": -7.68, "rev-vdW-DF2": -7.82}, "agreement": "The slab's 3 methods with dispersion agree on the sign, and span 1.18 eV, or 13% of r²SCAN+rVV10's value."}, "held_by": "bonding of its Mo to the face's Ta and bonding of its Cl to the face's Ta", "shortest_distances_Å": {"its Mo to the face's Ta": 2.63}, "height_of_its_Mo_above_the_undisturbed_layer's_highest_heavy_atom_Å": -2.2, "bader_charge_of_the_bound_molecule_e": -2.88}, "reactions": [{"sort": "scission of its Mo–Cl bond", "equation": "MoCl₅ → MoCl₄* + Cl*", "outcome": "DFT converged a saddle, which in the learned potential leads from the whole precursor to the products. On the way in between the inhibitors, the potential found no hump that lay above both its own top of the reaction and a level 1.1 eV under the gas.", "values": [{"quantity": "energy of the saddle, from the layer and the gas apart", "eV": {"r²SCAN+rVV10": -8.82, "optB88-vdW": -7.67, "rev-vdW-DF2": -7.78}, "agreement": "The slab's 3 methods with dispersion agree on the sign, and span 1.15 eV, or 13% of r²SCAN+rVV10's value."}, {"quantity": "barrier, from the bound precursor to the saddle", "eV": {"r²SCAN+rVV10": 0.04, "optB88-vdW": 0.01, "rev-vdW-DF2": 0.04}, "agreement": "The slab's 3 methods with dispersion span 0.03 eV, about a value near zero."}, {"quantity": "reaction energy with all the products on the surface, from the layer and the gas apart", "eV": {"r²SCAN+rVV10": -9.03, "optB88-vdW": -7.92, "rev-vdW-DF2": -8.04}, "agreement": "The slab's 3 methods with dispersion agree on the sign, and span 1.11 eV, or 12% of r²SCAN+rVV10's value."}], "states": [{"state": "the reaction's top", "energy_eV": -8.82, "lengths_Å": {"Mo86–Cl87": 2.81, "Mo86–Ta51": 2.84, "Cl87–Ta51": 2.59}, "height_of_its_Mo_above_the_undisturbed_layer's_highest_heavy_atom_Å": -2.2, "bonded_neighbours_Å": {"Ta51": "Cl87 2.59, Cl89 2.60, 10 Ta at 2.84 to 3.42, Mo86 2.84", "Mo86": "Cl90 2.40, Cl88 2.57, Cl89 2.58, Cl91 2.59, Cl87 2.81, Ta63 2.63, Ta52 2.64, Ta51 2.84, Ta64 3.07", "Cl87": "Ta56 2.55, Ta51 2.59, Ta55 2.95, Ta52 3.09, Mo86 2.81"}, "bader_charges_e": {"Ta51": 0.34, "Mo86": 0.58, "Cl87": -0.71}, "work_function_eV": 4.16, "dipole_e_Å": 0.58}, {"state": "the products on the surface", "energy_eV": -9.03, "lengths_Å": {"Mo86–Cl87": 3.55, "Mo86–Ta51": 2.84, "Cl87–Ta51": 2.67}, "height_of_its_Mo_above_the_undisturbed_layer's_highest_heavy_atom_Å": -2.3, "bonded_neighbours_Å": {"Ta51": "Cl89 2.59, Cl87 2.67, 10 Ta at 2.82 to 3.41, Mo86 2.84", "Cl87": "Ta55 2.50, Ta56 2.57, Ta51 2.67"}, "bader_charges_e": {"Ta51": 0.4, "Mo86": 0.48, "Cl87": -0.72}, "work_function_eV": 4.05, "dipole_e_Å": 0.66}], "positions_Å": {"the reaction's top": "Ta49 3.81 5.45 12.94; Ta51 5.68 0.00 12.93; Ta52 4.86 2.76 12.88; Ta55 8.58 -0.02 12.95; Ta56 7.69 2.76 12.91; Ta59 -0.07 -0.03 12.95; Ta62 3.77 -2.79 12.90; Ta63 2.81 -0.12 12.89; Ta64 1.95 2.66 13.01; Mo86 3.98 1.23 14.83; Cl87 6.79 1.36 14.83; Cl88 3.38 3.73 14.90; Cl89 4.50 -1.30 14.85; Cl90 4.15 1.18 17.22; Cl91 1.40 0.98 14.91"}}, {"sort": "the reaction of a pose as DFT relaxed it", "equation": "MoCl₅ → its products* (Mo–Cl parted)", "outcome": "A pose that the learned potential had reached from the gas, with springs keeping the precursor whole, reacted as DFT relaxed it. No barrier before that pose was searched for.", "values": [{"quantity": "reaction energy with all the products on the surface, from the layer and the gas apart", "eV": {"r²SCAN+rVV10": -8.81, "optB88-vdW": -7.78, "rev-vdW-DF2": -7.88}, "agreement": "The slab's 3 methods with dispersion agree on the sign, and span 1.03 eV, or 12% of r²SCAN+rVV10's value."}], "states": [{"state": "the products on the surface", "energy_eV": -8.81, "height_of_its_Mo_above_the_undisturbed_layer's_highest_heavy_atom_Å": -2.3, "bonded_neighbours_Å": {"Mo86": "Cl88 2.38, Cl90 2.52, Cl89 2.59, Cl91 2.63, Ta55 2.60, Ta50 2.63, Ta51 2.76, Ta54 3.06"}, "bader_charges_e": {"Mo86": 0.5}, "work_function_eV": 4.06, "dipole_e_Å": 0.65}]}], "not_searched": ["No further reaction was searched, since in the learned potential the precursor reacts freely with the face itself."], "note_on_the_rates": "The bound precursor hardly leaves at these temperatures, so its metal is taken up however slowly it then reacts.", "rates": {"celsius": [250, 400, 550], "gas_pressure_Pa": 10, "log10_collisions_with_a_site_per_second": [4.1, 4.1, 4.0], "the_whole_molecule": {"vibrations": "estimated", "entropy_of_adsorption_J_per_mol_K_at_400_C_and_1_bar": -213, "desorption": {"log10_prefactor_per_second_at_400_C": 19.0, "arrhenius_activation_energy_eV_at_400_C": {"r²SCAN+rVV10": 8.72, "rev-vdW-DF2": 7.68, "optB88-vdW": 7.54}, "log10_rate_constant_per_second": {"r²SCAN+rVV10": [-65.0, -46.3, -34.4], "rev-vdW-DF2": [-55.0, -38.5, -28.1], "optB88-vdW": [-53.7, -37.5, -27.2], "spread": [11.3, 8.8, 7.2]}}, "log10_share_of_sites_taken_if_it_did_not_react": {"r²SCAN+rVV10": [0.0, 0.0, 0.0], "rev-vdW-DF2": [0.0, 0.0, 0.0], "optB88-vdW": [0.0, 0.0, 0.0], "spread": [0.0, 0.0, 0.0]}}, "reactions": [{"equation": "MoCl₅ → MoCl₄* + Cl*", "note": "By r²SCAN+rVV10 at 250 °C its product mostly falls back, so its rate rests on the assumed further step, and would be higher if that is quicker, as when its parts move apart on the metal or one of them desorbs.", "vibrations": "from the clean face and estimated", "over_its_transition_state_from_the_bound_molecule": {"log10_prefactor_per_second_at_400_C": 13.2, "arrhenius_activation_energy_eV_at_400_C": {"r²SCAN+rVV10": 0.1, "rev-vdW-DF2": 0.1, "optB88-vdW": 0.07}, "log10_rate_constant_per_second": {"r²SCAN+rVV10": [12.3, 12.5, 12.6], "rev-vdW-DF2": [12.3, 12.5, 12.6], "optB88-vdW": [12.5, 12.7, 12.8], "spread": [0.2, 0.2, 0.2]}}, "log10_reverse_rate_constant_per_second": {"r²SCAN+rVV10": [10.6, 11.2, 11.6], "rev-vdW-DF2": [10.2, 10.9, 11.3], "optB88-vdW": [10.2, 10.9, 11.3], "spread": [0.4, 0.3, 0.3]}, "log10_rate_of_first_reaching_its_product_per_site_per_second": {"r²SCAN+rVV10": [4.1, 4.1, 4.0], "rev-vdW-DF2": [4.1, 4.1, 4.0], "optB88-vdW": [4.1, 4.1, 4.0], "spread": [0.0, 0.0, 0.0]}, "log10_rate_per_site_per_second_if_it_were_the_only_reaction": {"r²SCAN+rVV10": [1.7, 1.3, 1.1], "rev-vdW-DF2": [2.1, 1.6, 1.3], "optB88-vdW": [2.3, 1.8, 1.5], "spread": [0.6, 0.5, 0.4]}}, {"equation": "MoCl₅ → its products* (Mo–Cl parted)", "note": "No barrier was found on the path to its product. By r²SCAN+rVV10 at 250 °C its product mostly falls back, so its rate rests on the assumed further step, and would be higher if that is quicker.", "vibrations": "estimated", "log10_rate_per_site_per_second_if_it_were_the_only_reaction": {"r²SCAN+rVV10": [-0.5, -0.4, -0.3], "rev-vdW-DF2": [0.6, 0.4, 0.4], "optB88-vdW": [1.0, 0.8, 0.6], "spread": [1.5, 1.2, 0.9]}}]}}, "run_times": ["annealing of the layer with the learned potential PET-MAD and D3(BJ), 2 runs (85 to 106 atoms): 264 to 325 s each on 16 vCPUs (AMD EPYC).", "search for the precursor's poses on the layer with the learned potential PET-MAD and D3(BJ), 2 runs (91 to 112 atoms): 346 to 675 s each on 16 vCPUs (AMD EPYC, Intel Xeon).", "search for the precursor's reaction in the layer with the learned potential PET-MAD and D3(BJ), 2 runs (91 to 112 atoms): 1,185 to 1,880 s each on 16 vCPUs (AMD EPYC).", "r²SCAN+rVV10 relaxation of a molecule in the DFT code, with the learned potential PET-MAD choosing the steps (6 atoms): 102 s on 8 vCPUs (AMD EPYC).", "r²SCAN+rVV10 single point of a molecule in the DFT code, with a search for lower electronic states (6 atoms): 49 s on 8 vCPUs (AMD EPYC).", "r²SCAN+rVV10 relaxation, with the learned potential PET-MAD choosing the steps, 6 runs (91 to 112 atoms): 648 to 2,019 s each on 32 vCPUs (AMD EPYC, Intel Xeon).", "anneals by molecular dynamics, and relaxations with a learned potential, and not DFT, 3 runs (91 to 112 atoms): 93 to 133 s each on one shared H100.", "r²SCAN+rVV10 single point, with a search for lower electronic states, 7 runs (91 to 112 atoms): 518 to 1,443 s each on 32 vCPUs (AMD EPYC, Intel Xeon).", "r²SCAN+rVV10 relaxation, with the learned potential PET-MAD choosing the steps, 3 runs (85 to 106 atoms): 121 to 1,188 s each on 16 vCPUs (AMD EPYC, Intel Xeon).", "r²SCAN+rVV10 single point, with a search for lower electronic states, 2 runs (85 to 106 atoms): 1,628 to 1,715 s each on 16 vCPUs (AMD EPYC).", "rev-vdW-DF2 single point, with a search for lower electronic states, 9 runs (85 to 112 atoms): 744 to 1,539 s each on 16 vCPUs (AMD EPYC, Intel Xeon).", "optB88-vdW single point, with a search for lower electronic states, 9 runs (85 to 112 atoms): 761 to 1,591 s each on 16 vCPUs (AMD EPYC, Intel Xeon).", "rev-vdW-DF2 single point of a molecule in the DFT code, with a search for lower electronic states (6 atoms): 35 s on 8 vCPUs (AMD EPYC).", "optB88-vdW single point of a molecule in the DFT code, with a search for lower electronic states (6 atoms): 52 s on 8 vCPUs (AMD EPYC).", "r²SCAN+rVV10 search for a saddle in the DFT code, with the learned potential PET-MAD choosing the steps (91 atoms): 895 s on 32 vCPUs (AMD EPYC)."]}